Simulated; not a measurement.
{"formula": "NbCoRu", "space_group": "P6_3/mmc", "property": "electric field gradients and quadrupole couplings", "method": {"name": "r²SCAN", "program": "dft", "known_error": "In our tests on 74 crystals, none a known magnet or with a U, 83 quadrupole couplings lay typically 10% from the measured ones, but small ones can be far off, and in four salts with nearly degenerate d orbitals Fe's Mössbauer splittings were mostly 1.6 to 3 times too large."}, "notes": ["The gradients are for atoms at rest. Vzz is the tensor's principal value of largest size. A coupling is the size of eQVzz/h, for the isotope's tabulated quadrupole moment Q (Stone, IAEA, INDC(NDS)-0833, 2021).", "The gradients are those of the magnetic state, whose order, uneven filling of the orbitals or slight distortion can give a site a gradient or an asymmetry that the structure's symmetry forbids. Where it makes a site's atoms differ, the largest is given. An NQR line leaves out the hyperfine field of that order, which would split it.", "The remaining notes are on the crystal's structure and ground state.", "r²SCAN puts the magnetic metals Cr, Fe and Co too low in energy beside many of their compounds, so one that has been made can seem unstable, most of all where that element is among its competing phases.", "r²SCAN can give a metal moments that are too large, or that the real one lacks, and can choose the wrong order."], "caution": "Some of these results are doubtful; see the notes after them.", "values": {"sites": {"Nb": {"Vzz_1e21_V_per_m2": 2.74, "asymmetry": 0.0, "Vzz_axis": "along c (towards a neighbouring Co)", "isotope": "93Nb", "quadrupole_coupling_size_MHz": 21.2, "highest_NQR_line_MHz": 3.53}, "Co": {"Vzz_1e21_V_per_m2": 6.37, "asymmetry": 0.0, "isotope": "59Co", "quadrupole_coupling_size_MHz": 64.7, "highest_NQR_line_MHz": 13.9}, "Ru": {"Vzz_1e21_V_per_m2": null}}}, "structure": {"cell": {"a": 4.227, "c": 5.301}, "sites": [["Nb", "2c", "1/3", "2/3", 0.25], ["Co", "2d", "1/3", "2/3", 0.75], ["Ru", "2a", 0, 0, 0]], "relaxed_in": "r²SCAN", "starting_structure": "a calculated one from the Open Quantum Materials Database"}, "ground_state": {"method": "r²SCAN", "program": "dft", "energy_above_hull_meV_per_atom": 36, "magnetic_order": "antiferromagnetic"}, "notes_on_the_results": {"notes": ["In 10²¹ V/m², Vzz comes out as −0.3 (asymmetry 0.00) at Ru. That isn't given as a value, since it changes much with the k-points.", "By Löwdin's projections, Nb's d orbitals hold 4.31 electrons, and dxy + dx²−y² − (dxz + dyz)/2 − dz² is +0.10, with z along the axis of Vzz. These counts move charge from anions to cations, so they compare only between sites with like neighbours, and to about 0.03 electron. A positive imbalance makes Vzz more positive, but uneven p orbitals, which aren't counted, often outweigh it.", "At Co, a coarser mesh of k-points may change the gradient by up to a quarter, or by 0.04 × 10²¹ V/m² where it is small."]}, "run_times": {"this_property": ["r²SCAN single point with electric field gradients (6 atoms, 5,776 k-points, spin-polarised): 98 s on 16 vCPUs (AMD EPYC).", "r²SCAN single point with electric field gradients (6 atoms, 2,700 k-points, spin-polarised): 3.1 min on 4 vCPUs (AMD EPYC).", "r²SCAN single point (6 atoms, 1,440 k-points, spin-polarised): 2.2 min on 4 vCPUs (AMD EPYC).", "Together these used 47 vCPU-minutes."]}}